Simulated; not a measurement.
{"formula": "TiCoRhAl", "space_group": "F-43m", "property": "magnetic moments under pressure", "method": {"name": "r²SCAN, from cells of slightly less and more volume with the shape and atoms relaxed, at 0 K", "program": "dft", "known_error": "In our tests of r²SCAN on three strongly magnetic metals, the net moment's fall with pressure was within 12% of the measured one in two of them, but three times too small in YFe₂, and in 29 crystals whose d ln m/d ln V was 1 or more, another meta-GGA found no magnetic order in half, and typically differed by a factor of two in the rest."}, "notes": ["The remaining notes are on the crystal's structure and ground state.", "r²SCAN can give a metal moments that are too large, or that the real one lacks, and can choose the wrong order."], "structure": {"cell": {"a": 5.971}, "sites": [["Ti", "4a", 0, 0, 0], ["Co", "4c", 0.25, 0.25, 0.25], ["Rh", "4d", 0.75, 0.75, 0.75], ["Al", "4b", 0.5, 0.5, 0.5]], "relaxed_in": "r²SCAN", "starting_structure": "a calculated one from the Open Quantum Materials Database"}, "values": {"log_moment_slope_with_log_volume": 1.35, "hydrostatic_bulk_modulus_GPa": 191}, "ground_state": {"method": "r²SCAN", "program": "dft", "energy_above_hull_meV_per_atom": 0, "magnetic_order": "antiferromagnetic"}, "notes_on_the_results": {"notes": ["With 2% less and more volume (steps of 0.02 in ln V), and the shape and atoms relaxed, in the same magnetic order, the pressure changes by +3.98 and −3.64 GPa, which is a bulk modulus of 191 GPa.", "The integral of the spin density's size, which is 0.45 μB per atom, changes by −2.70% when squeezed and by +2.70% when stretched, so d ln m/d ln V is 1.35."]}, "run_times": {"this_property": ["r²SCAN relaxation in a fixed cell, 5 runs (8 atoms, 810 k-points, spin-polarised, 1 step): 14 to 17 s each on 16 vCPUs (AMD EPYC), summing to 78 s."]}}